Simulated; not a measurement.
{"material": "amorphous In₄₆Ga₂₇Zn₂₇ oxide", "nominal_atomic_percent": {"Ga": 11.42, "In": 19.45, "O": 57.72, "Zn": 11.42}, "how_its_cells_were_made": "The learned potential PET-MAD-S 1.6 cooled 6 melts of about 98 atoms (starting temperature 3200 to 3400 K) at 71 to 74 K/ps, with its pressure corrected to DFT's, to 45% of their starting temperature, and then to 300 K in a few ps. VASP, in r²SCAN+rVV10 without spin, then relaxed each glass's atoms and volume at 0 K. Springs kept the hot anions from pairing. So fast a quench leaves more disorder than a real glass has, and the composition may really crystallise or unmix.", "cell": "Number 1 of 6. One cell's values scatter about the glass's.", "atoms_in_the_cell": {"Ga": 11, "In": 19, "O": 56, "Zn": 11}, "structure": {"method": "A learned potential's quench, last relaxed in r²SCAN+rVV10 by our DFT code.", "cubic_cell_side_angstrom": 10.796, "positions_angstrom": {"Ga": [[5.7, 5.78, 5.49], [4.57, 1.01, 3.31], [9.46, 5.16, 8.76], [8.78, 0.14, 1.29], [4.01, 10.76, 0.33], [1.1, 2.43, 7.62], [4.55, 4.69, 0.39], [9.56, 9.7, 7.42], [7.79, 3.81, 10.6], [5.85, 8.23, 7.34], [7.62, 1.83, 3.56]], "In": [[6.86, 0.87, 6.21], [3.5, 3.16, 5.74], [7.48, 8.19, 2.29], [1.38, 5.34, 0.4], [5.81, 3.28, 8.21], [10.07, 7.8, 10.7], [4.21, 8.75, 4.44], [3.79, 0.17, 7.66], [0.96, 8.01, 2.84], [0.94, 10.43, 10.03], [6.78, 10.38, 9.17], [1.79, 0.04, 5.04], [0.92, 5.45, 5.85], [3.34, 5.6, 8.13], [6.77, 4.93, 2.53], [6.58, 6.94, 9.94], [9.92, 4.97, 2.65], [8.92, 7.04, 5.31], [8.56, 4.05, 5.83]], "O": [[10.67, 6.04, 9.78], [2.01, 4.03, 7.29], [2.44, 9.6, 8.75], [3.15, 9.55, 6.1], [2.08, 6.8, 6.97], [4.37, 8.96, 0.22], [8.22, 6.48, 3.34], [6.19, 0.83, 4.22], [2.3, 0.49, 0.65], [5.64, 8.6, 2.95], [5.5, 6.29, 0.85], [2.26, 4.54, 4.5], [0.55, 9.86, 3.63], [0.81, 8.86, 0.79], [0.58, 3.67, 1.46], [3.83, 2.6, 3.77], [7.59, 5.19, 9.25], [7.48, 2.79, 7.02], [7.08, 2.31, 9.67], [4.42, 4.22, 9.41], [0.85, 1.64, 9.22], [10.22, 4.16, 4.52], [4.96, 0.92, 1.55], [6.04, 3.69, 0.93], [4.82, 0.48, 9.5], [3.36, 10.48, 3.6], [8.45, 4.66, 1.27], [7.26, 8.36, 8.54], [8.66, 8.99, 5.9], [9.83, 5.48, 6.98], [8.8, 1.09, 4.81], [8.82, 9.69, 2.65], [8.1, 7.6, 0.43], [7.41, 5.8, 6.07], [10.27, 2.55, 6.77], [4.94, 1.87, 6.88], [0.19, 6.46, 1.72], [0.08, 6.98, 4.59], [10.41, 0.68, 0.72], [3.12, 4.62, 1.56], [8.06, 1.78, 1.83], [10.19, 9.22, 9.09], [9.51, 3.44, 9.6], [2.79, 6.29, 10.08], [5.35, 7.57, 5.74], [4.84, 7.23, 8.57], [5.23, 5.51, 3.77], [4.76, 4.68, 6.67], [0.36, 10.0, 6.52], [5.74, 10.09, 7.17], [3.0, 7.5, 3.1], [1.08, 1.65, 3.69], [2.31, 1.45, 6.56], [7.44, 3.58, 4.05], [8.32, 0.29, 7.81], [7.34, 10.46, 0.3]], "Zn": [[10.47, 2.2, 4.84], [9.54, 10.05, 4.45], [2.1, 3.18, 2.88], [0.03, 2.48, 0.03], [1.08, 0.32, 2.14], [3.29, 8.11, 9.69], [8.95, 2.09, 8.27], [3.37, 5.57, 3.31], [4.41, 7.77, 1.67], [6.41, 1.64, 0.62], [1.67, 8.63, 7.13]]}}, "density": {"method": "The volume that VASP's r²SCAN+rVV10 gave after the learned potential's quench.", "known_error": "It was 4% from the measured density (root mean square) in 45 oxide glasses and dense films.", "g_per_cm3": 6.02}, "thermal_conductivity": {"method": "Calculated by the harmonic theory of Allen and Feldman, in r²SCAN+rVV10 without spin, by our plane-wave PAW DFT code. That relaxed the cell's atoms again at its volume, to 0.003 eV/Å, and found its force constants by perturbation theory, at 500 eV and Γ. They were interpolated to 4×4×4 wavevectors, with the long-ranged forces of the Born charges. A mode's diffusivity sums its couplings to the others by the heat flux, and we gave that sum's delta function a Gaussian's standard deviation of 1 meV, which is four spacings of the lower half of the modes. The modes have Bose–Einstein statistics, and the structure is frozen at every temperature. Anharmonicity, the long free paths of sound waves, any electrons' heat and a film's interfaces are left out.", "known_error": "It usually reads low, and it failed its check on films. For about 55 bulk oxide glasses at room temperature, it gave a median 0.8 of the measured value, and 0.65 to 1.1 for eight in ten. About a quarter of those were measured as diffusivities, which we multiplied by our own heat capacities. For 19 oxide and nitride films the median was 0.8 too, but that range was 0.5 to 1.6, and it predicted the changes between one laboratory's films no better than assuming none. In–Zn and In–Ga–Zn oxides read 0.45 to 0.75, and no oxide of Hf or Zr could be checked. Other temperatures are nearly unchecked, and the cold values can be much lower still, as Si₃N₄'s was at 100 K.", "at_300_k_w_per_m_k": 0.741, "along_x_y_and_z_at_300_k_w_per_m_k": [0.725, 0.739, 0.76], "by_temperature_w_per_m_k": {"100 K": 0.449, "150 K": 0.571, "200 K": 0.65, "250 K": 0.704, "300 K": 0.741, "400 K": 0.786, "500 K": 0.811, "600 K": 0.825}}, "dielectric_response": {"method": "Perturbation theory in r²SCAN+rVV10 by our DFT code, on a shifted 2×2×2 mesh, with the ions' part from the harmonic modes at Γ. One soft mode can dominate that part in a cell.", "known_error": "These weren't themselves checked against measurements. In 356 oxide cells both constants were a median 2% above those of a method in VASP, whose static constant erred by about 25% against measured oxides. That one was 1.6 to 1.8 times too high for five of nine films with much La or Zr, and only 0.4 to 0.6 of the four highest measured constants, those of Nb₂O₅, SrTa₂O₆, LaLuO₃ and a bismuth borate.", "electronic_dielectric_constant": 4.11, "static_dielectric_constant": 13.4, "mean_born_charges_e": {"Ga": 2.84, "In": 3.2, "O": -2.06, "Zn": 2.14}}, "run_times": ["r²SCAN+rVV10 relaxation, perturbation theory with a field and Allen–Feldman sums in our DFT code (97 atoms): 558 s on 16 vCPUs (AMD EPYC)."]}